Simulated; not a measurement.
{"formula": "BaFe(PO4)2", "space_group": "C2/m", "property": "orbital make-up of the electronic states", "method": {"name": "r²SCAN+U (U = 2.5 eV on Fe), with Löwdin's projections of the states", "program": "our DFT code", "known_error": "In our tests on eleven compounds of Cr to Ni, VASP's U, which acts on other orbitals than our DFT code's, gave the d states 1 to 9 points more of the valence edge, in one made the lowest empty state another band's, and moved the d states' centre up by up to 0.4 eV and the anion's p down by up to 0.6 in the five where those were compared, while another choice of orbitals often changes a share by 10 to 60% of itself."}, "notes": ["Our DFT code projects the states on free atoms' orbitals, made orthogonal by Löwdin's method, and our own script averages over energy, so counts and shares are approximate.", "A shell's centre is the mean energy of the middle 80% of its filled states, over all its element's atoms, and its marks are the means around their 10% and 90% points. Its count includes its share of the bonds, so a formally empty shell has one too.", "What a shell has below the lowest energy that is counted, as in the 2s bands of N, O and F, is left out, so its count can be short.", "Energies are from the Fermi level, and states are counted down to −12 eV, or −17 for Ba 5p. A shell may have gaps between its marks, so its centre is a mean and needn't be a level. Weight in a distant band can pull a mark far out, and the centre too.", "The U lowers the filled states of the shell that it acts on and raises the empty ones, so these figures depend on its size.", "Densities of states are of both spins, and are converged to about 5%, except beside narrow peaks and in dips. Those at the Fermi level are averaged over about 0.1 eV, so beside a steep edge they take in its tail.", "The rest of the states lies in shells that aren't named, such as most elements' outer s, or in no orbital, as between the atoms. Most metals' empty p shells aren't projected on, so their neighbours' counts and shares take in part of that weight.", "The empty d shell of Ba is projected on for the shares, and not for the counts.", "The d shell of Ba is wide enough to take in part of the neighbours' states, so its weight at the Fermi level can be too high.", "These states are calculated without spin–orbit coupling, which would split Ba 5p.", "The remaining notes are on the crystal's structure and ground state.", "r²SCAN+U can choose the wrong magnetic order, or give one to a crystal that really has none."], "caution": "The crystal's structure or ground state is in some doubt; see the notes after the results.", "values": {"filled_shells": {"Ba 5p": {"electrons_per_atom": 6.0, "centre_eV": -10.25, "lower_mark_eV": -10.3, "upper_mark_eV": -9.1}, "Fe 3d": {"electrons_per_atom": 5.6, "centre_eV": -5.84, "lower_mark_eV": -7.9, "upper_mark_eV": -2.0}, "P 3p": {"electrons_per_atom": 1.0, "centre_eV": -4.87, "lower_mark_eV": -6.7, "upper_mark_eV": -2.5}, "O 2p": {"electrons_per_atom": 5.0, "centre_eV": -2.76, "lower_mark_eV": -6.6, "upper_mark_eV": -0.6}}, "states_at_the_fermi_level_per_eV_per_atom": 0.24, "mean_states_per_eV_per_atom_in_ranges_from_the_fermi_level": {"−1.5 to 0 eV": 0.72, "−0.3 to 0 eV": 0.37, "0 to 0.3 eV": 0.28, "0 to 1.5 eV": 0.055}, "shares_at_the_fermi_level_percent": {"O 2p": 85, "Fe 3d": 11, "Ba 5d": 1, "the rest": 3}, "states_at_the_fermi_level_per_eV_per_atom_of_its_element": {"Ba 5d": 0.026, "Fe 3d": 0.32, "P 3p": 0.005, "O 2p": 0.31}}, "structure": {"cell": {"a": 8.015, "b": 5.238, "c": 7.75, "beta": 95.85}, "sites": [["Ba", "2a", 0, 0, 0], ["Fe", "2c", 0, 0, 0.5], ["P", "4i", 0.3752, 0, 0.7008], ["O", "4i", 0.2374, 0, 0.5491], ["O", "4i", 0.3155, 0, 0.881], ["O", "8j", 0.0149, 0.2593, 0.3144]], "relaxed_in": "r²SCAN+U (U = 2.5 eV on Fe)", "starting_structure": "a calculated one, made by putting other elements into a structure from the Materials Project or the Crystallography Open Database and relaxing it with the learned potential PET-OMat"}, "ground_state": {"method": "r²SCAN+U", "program": "our DFT code", "energy_above_hull_meV_per_atom": 57, "magnetic_order": "ferromagnetic", "kind_of_order_is_decided_in_this_method": false}, "notes_on_the_results": {"notes": ["Within 1.5 eV of the Fermi level the density of states, per eV and atom and averaged over about 0.1 eV, is highest (1.11) at −0.75 eV. It stays above half of that from −1.33 to −0.23 eV. Within 1.5 eV of the Fermi level it is lowest (0.000) at +1.35 eV.", "The remaining notes are on the crystal's structure and ground state.", "The magnetic order is undecided, since the lowest states are too close to rank with confidence.", "The electrons with a U may settle in several states, and this is the lowest that a search found in this cell.", "The ground state's Fermi level lies about 0.3 eV below a gap of about 2.1 eV, with 1 hole between them for every 12 atoms.", "The crystal comes out as a metal with its U, which suits insulators: a U favours moments, and an order of charges or orbitals that would open a gap can be missed."]}, "run_times": {"this_property": ["Our DFT code, r²SCAN+U single point with density of states, 2 runs (12 atoms, 320 k-points, 2,025-point k-mesh for the density of states, spin-polarised): 59 to 80 s each on 16 vCPUs (AMD EPYC).", "Of these, the runs added for the analysis of the shells (methods run: r²SCAN+U) used 16 vCPU-minutes.", "Of these, the runs added for the analysis of the Fermi level (methods run: r²SCAN+U) used 21 vCPU-minutes.", "A calculation may also rest on runs that weren't added for it."]}}